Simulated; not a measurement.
{"formula": "BaGa2GeS6", "space_group": "P1", "property": "phonon spectrum", "method": {"name": "harmonic phonons by finite displacements in r²SCAN", "program": "The DFT code for the forces and phonopy 4.13 for the dynamical matrices, with our own scripts for the force constants, their interpolation and the sums", "known_error": "In our tests of r²SCAN on insulators without moments, the highest optical frequency at Γ, without any longitudinal shift, was typically 1.3% from the measured one (91 crystals) and the entropy at 298 K 1.2% (62), with nine in ten within about 6 and 4%, but one soft polar mode was 30% too low. Those tests had phonopy's usual interpolation, and not this one, which hasn't been tested against measurement. It's least sure for the softest sound waves, which it can make too stiff or too soft, and so for the displacements, above all in layers, chains or molecules."}, "notes": ["The force constants are from frozen waves at 8 distinct wavevectors, on a superlattice that is at least 12 Å across.", "The LO–TO splitting is from Born charges and ε∞ found by perturbation theory with r²SCAN.", "The optical frequencies at Γ are without the shift of the longitudinal modes.", "The sums over the modes are given whether or not the crystal survives to each temperature, and leave out anharmonicity and thermal expansion.", "An instability between the calculated wavevectors could be missed, as could a weak one to a uniform strain.", "The Debye temperature is that of a Debye spectrum with the same mean frequency, and can lie far from the usual one, which rests on the sound waves.", "Wavevectors q are in the reciprocal axes of the conventional cell.", "The remaining notes are on the crystal's structure and ground state.", "The gap in r²SCAN is typically 20 to 30% too narrow, by our tests."], "values": {"has_imaginary_modes": false, "highest_frequency_cm-1": 419, "optical_frequencies_at_gamma_cm-1": [53, 54, 62, 99, 110, 116, 125, 134, 136, 156, 162, 165, 174, 181, 194, 305, 316, 322, 329, 337, 358, 369, 371, 376, 382, 398, 405], "highest_longitudinal_frequency_at_gamma_cm-1": 419, "frequencies_at_zone_boundary_cm-1": {"q = (0, 0, 1/2)": [32, 43, 52, 61, 67, 77, 85, 98, 120, 128, 132, 140, 147, 153, 166, 179, 188, 196, 305, 317, 325, 333, 341, 352, 370, 377, 381, 391, 397, 419], "q = (1/2, 0, 0)": [38, 44, 49, 59, 69, 79, 85, 100, 119, 130, 135, 136, 151, 157, 164, 169, 190, 200, 310, 314, 328, 337, 337, 361, 364, 371, 379, 383, 404, 419], "q = (0, 1/2, 1/2)": [40, 48, 54, 67, 76, 78, 85, 109, 119, 125, 130, 142, 147, 155, 162, 176, 178, 204, 303, 306, 328, 339, 346, 351, 372, 373, 381, 393, 398, 413], "q = (1/2, 0, 1/2)": [41, 50, 54, 69, 74, 79, 87, 111, 115, 121, 132, 142, 146, 158, 163, 168, 185, 203, 305, 317, 323, 334, 345, 347, 371, 376, 383, 385, 405, 415], "q = (0, 1/2, 0)": [42, 45, 51, 61, 63, 81, 85, 98, 120, 128, 132, 135, 150, 161, 164, 174, 184, 201, 303, 318, 321, 333, 347, 364, 365, 371, 382, 397, 398, 406], "q = (1/2, 1/2, 0)": [42, 45, 55, 67, 74, 82, 86, 111, 118, 120, 130, 145, 150, 155, 162, 170, 178, 206, 304, 317, 320, 335, 351, 358, 365, 368, 381, 393, 401, 413], "q = (1/2, 1/2, 1/2)": [47, 49, 52, 81, 83, 85, 100, 100, 119, 124, 130, 143, 150, 154, 158, 161, 177, 211, 305, 307, 329, 337, 345, 352, 370, 376, 379, 392, 404, 411]}, "dispersion_cm-1": {"(ζ, 0, 0)": {"ζ = 0": [0, 0, 0, 54, 57, 73, 100, 110, 116, 126, 134, 136, 161, 162, 166, 175, 186, 198, 305, 321, 326, 337, 337, 361, 369, 373, 379, 383, 404, 416], "ζ = 1/4*": [25, 32, 49, 56, 62, 74, 90, 108, 114, 125, 131, 139, 155, 163, 167, 171, 188, 199, 306, 319, 329, 334, 338, 361, 366, 372, 379, 383, 404, 418], "ζ = 1/2": [38, 44, 49, 59, 69, 79, 85, 100, 119, 130, 135, 136, 151, 157, 164, 169, 190, 200, 310, 314, 328, 337, 337, 361, 364, 371, 379, 383, 404, 419]}, "(0, ζ, 0)": {"ζ = 0": [0, 0, 0, 54, 61, 70, 100, 109, 116, 125, 134, 137, 156, 163, 172, 176, 186, 196, 305, 317, 325, 332, 346, 366, 369, 373, 377, 397, 401, 405], "ζ = 1/4*": [27, 33, 50, 55, 63, 74, 92, 103, 115, 125, 133, 138, 152, 162, 168, 176, 186, 199, 304, 316, 325, 334, 345, 364, 368, 371, 381, 397, 399, 406], "ζ = 1/2": [42, 45, 51, 61, 63, 81, 85, 98, 120, 128, 132, 135, 150, 161, 164, 174, 184, 201, 303, 318, 321, 333, 347, 364, 365, 371, 382, 397, 398, 406]}, "(0, 0, ζ)": {"ζ = 0": [0, 0, 0, 53, 55, 74, 100, 110, 116, 126, 134, 136, 156, 163, 165, 180, 183, 196, 305, 316, 322, 332, 346, 359, 369, 376, 380, 392, 398, 418], "ζ = 1/4*": [22, 32, 51, 57, 58, 75, 90, 106, 113, 127, 134, 139, 150, 158, 167, 181, 185, 196, 305, 316, 323, 333, 344, 354, 371, 376, 381, 391, 398, 419], "ζ = 1/2": [32, 43, 52, 61, 67, 77, 85, 98, 120, 128, 132, 140, 147, 153, 166, 179, 188, 196, 305, 317, 325, 333, 341, 352, 370, 377, 381, 391, 397, 419]}}, "density_of_states": {"bin_width_cm-1": 25, "percent_of_modes": [0, 7, 9, 8, 9, 10, 11, 5, 3, 0, 0, 0, 8, 8, 8, 9, 6]}, "mean_frequency_cm-1": 213, "mean_frequency_by_element_cm-1": {"Ba": 54, "Ga": 185, "Ge": 214, "S": 249}, "debye_temperature_of_the_mean_frequency_K": 409, "widest_gap_cm-1": 91, "branch_groups": [{"branches": 18, "range_cm-1": [0, 211], "kinetic_energy_percent": {"S": 49, "Ga": 24, "Ba": 17, "Ge": 11}}, {"branches": 12, "range_cm-1": [302, 419], "kinetic_energy_percent": {"S": 77, "Ga": 15}}], "zero_point_energy_meV_per_atom": 39.6, "vibrational_free_energy_meV_per_atom": {"50 K": 39, "100 K": 35, "200 K": 17, "298 K": -11, "600 K": -137, "1000 K": -363}, "vibrational_entropy_J_per_K_mol_atoms": {"50 K": 4.2, "100 K": 11.2, "200 K": 22.8, "298 K": 31.3, "600 K": 47.7, "1000 K": 60.2}, "isochoric_heat_capacity_J_per_K_mol_atoms": {"50 K": 7.0, "100 K": 13.3, "200 K": 19.9, "298 K": 22.3, "600 K": 24.2, "1000 K": 24.7}, "isochoric_specific_heat_at_298_K_J_per_g_K": 0.412, "mean_on_site_force_constant_N_per_m": {"Ba": 27, "Ga": 193, "Ge": 273, "S": 143}, "rms_displacement_along_one_axis_at_298_K_Å": {"Ba": 0.151, "Ga": 0.102, "Ge": 0.097, "S": 0.11}, "rms_displacement_along_one_axis_at_0_K_Å": {"Ba": 0.05, "Ga": 0.044, "Ge": 0.042, "S": 0.055}, "rms_displacement_by_axis_at_298_K_Å": {"Ba": {"a": 0.151, "b": 0.155, "c": 0.149}, "Ga": {"a": 0.107, "b": 0.102, "c": 0.099}, "Ge": {"a": 0.094, "b": 0.097, "c": 0.103}, "S": {"a": 0.113, "b": 0.11, "c": 0.11}}}, "structure": {"cell": {"a": 6.245, "b": 6.287, "c": 6.389, "alpha": 99.55, "beta": 102.36, "gamma": 99.21}, "sites": [["Ba", "1a", 0, 0, 0], ["Ga", "1a", 0.2026, 0.4759, 0.5876], ["Ga", "1a", 0.4652, 0.6126, 0.174], ["Ge", "1a", 0.6181, 0.1887, 0.4479], ["S", "1a", 0.1296, 0.5603, 0.2535], ["S", "1a", 0.2946, 0.1356, 0.5388], ["S", "1a", 0.4277, 0.7439, 0.8619], ["S", "1a", 0.5659, 0.2763, 0.1216], ["S", "1a", 0.748, 0.8777, 0.4159], ["S", "1a", 0.8837, 0.4138, 0.7164]], "relaxed_in": "r²SCAN", "starting_structure": "a calculated one from the Materials Project"}, "ground_state": {"method": "r²SCAN", "program": "dft", "energy_above_hull_meV_per_atom": 0, "magnetic_order": "none"}, "notes_on_the_results": {"notes": ["For the interpolation, each force constant, apart from the dipoles' part, which is summed by Ewald's method, is shared among its pair's periodic images, with weights that fall as the seventh power of their distance, and the shares are then adjusted to meet Born and Huang's conditions of rotational invariance and zero stress. That leaves the modes at the superlattice's own wavevectors as they were calculated.", "The zone's boundary is listed only where a wave doubles the cell. The softest mode there has 51% of its kinetic energy on Ba, 23% on S, 15% on Ga and 11% on Ge, and moves the atoms mostly along a. Ba moves furthest.", "The dispersion's lines are in the reciprocal axes of the conventional cell, and run from Γ up to the wave that doubles the primitive cell. A point with * is interpolated, which is least sure for the lowest branches, and can make a real mode imaginary, or an imaginary one real. At ζ = 0 the longitudinal modes have their shift for that direction."]}, "run_times": {"this_property": ["r²SCAN single point, 63 runs (10 atoms, 96 k-points): 16 to 37 s each on 4 vCPUs, summing to 25 min.", "r²SCAN single point, 217 runs (20 atoms, 48 k-points): 10 to 17 s each on 16 vCPUs, summing to 47 min.", "r²SCAN DFPT permittivity and Born charges with their ground state (10 atoms, 48 k-points, further k-points of its own for the field's response): 15 s on 16 vCPUs (AMD EPYC).", "phonopy, phonon spectrum and thermal properties from given force constants (10 atoms): 3 s on 4 vCPUs (Intel Xeon).", "phonopy, phonon spectrum and thermal properties from given force constants (10 atoms): 22 s on 1 vCPU (Intel Xeon).", "phonopy, phonon density of states from given force constants (10 atoms): 8 s on 1 vCPU (Intel Xeon).", "phonopy, phonon dispersion from given force constants (10 atoms): 1 s on 1 vCPU (Intel Xeon).", "Together these used 14 vCPU-hours."]}}